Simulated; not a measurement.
{"material": "amorphous SiO₂/largely crystalline HfO₂ with an oxide layer of 50% Na and 50% Ti", "family": "dipole layers between amorphous silica and largely crystalline hafnia", "design": {"dopant": "Ti", "codopant": "Na", "share": 50}, "added_cations_1e14_per_cm2": {"Na": 3.63, "Ti": 3.63}, "method": "Learned potentials made this structure. NEP89 quenched the two films, and PET-MAD relaxed them, and then, with every mass set to 25 u, melted the middle of the stack at 5000 K, held it at 3200 K for 4.5 ps, cooled it to 1400 K in 9 ps and then to 100 K, and relaxed it. r²SCAN at 500 eV (PAW, Γ point, dipole correction) then relaxed it for up to 12 steps, towards 0.12 eV/Å. Atoms tagged 0 stayed where the potentials put them, and those tagged 2 moved as one body. The undoped stacks' and crystalline oxides' values were calculated beforehand in the DFT code, with the same PAW files. A threshold shift is the vacuum step of a blank, which is the same stack with a layer of HfO₂, less this stack's.", "check_against_measurements": "This method missed its check: for six elements, differences between mean shifts were 0.32 V off, where 0.25 was allowed and predicting no change gives 0.44. That supports a large change's direction, and not its size. The other quantities are unchecked. No measured shift was compared for Na. Measured with Ti alone, in other stacks: about +0.25 V for 1 nm of its oxide (Maeng et al., Applied Physics Letters 96, 082905, 2010).", "limits": "There is no silicon channel, gate metal or fixed charge, and the layer was put at the interface by hand. The potentials have no explicit long-range electrostatics. PET-MAD's energies favour large dipoles more than r²SCAN's do, so it probably exaggerates differences between layers. The slab's free faces can set its gap. The melt's height is fixed by an assumed volume for each oxide, which the added thickness mostly repeats.", "note": "This is one small glass. Its step scatters from glass to glass by 0.6 to 1.2 V, depending on the layer, so only the mean of many is a prediction. A state's shares are as the DFT code divides it among the atoms, and another division would give other shares.", "zero_of_the_shifts": "The blank only adds HfO₂ to HfO₂, which should shift nothing, yet its vacuum step lies 0.26 ± 0.05 V from that of the stack with no layer, for an unknown cause. So the zero of these shifts is unsure by about that much, and those from the blank were mostly more negative than the measured ones.", "threshold_shift_of_all_cells_V": {"mean": -0.97, "standard_error": 0.075, "cells": 127, "mean_from_the_stack_with_no_layer": -0.704}, "r2SCAN": {"vacuum_step_hafnia_less_silica_eV": -1.321, "slab_gap_eV": 3.235, "highest_filled_state_shares": {"O": 0.94, "Si": 0.04, "Hf": 0.0, "Na": 0.01, "Ti": 0.0}, "lowest_empty_state_shares": {"O": 0.21, "Si": 0.01, "Hf": 0.03, "Na": 0.0, "Ti": 0.75}, "threshold_shift_V": -0.353, "largest_force_left_eV_per_angstrom": 0.05, "dopants": {"Na": {"effective_coordination_number": 4.13, "oxygen_bond_angstrom": 2.441, "share_of_its_oxygens_on_Si": 0.81, "share_of_its_oxygens_on_Hf": 0.31}, "Ti": {"effective_coordination_number": 4.27, "oxygen_bond_angstrom": 1.866, "share_of_its_oxygens_on_Si": 0.13, "share_of_its_oxygens_on_Hf": 0.73}}, "Si_O_Si_bridges": 44, "oxygens_on_one_Si": 9, "O_O_bonds": 0}, "structure_from_the_learned_potentials": {"cell_angstrom": [10.5, 10.5, 29.0], "elements": "O O O Si O O O Si Si Si O O O O Si O O O O O O O O O O Si Si O O O Si Si O Si O O Si O O O Si Si Si O Si O O Si O O O O O O O O Si O Si O O Si Si O Si O Si Si O Si O O O Hf O O Hf O O Hf O O O Hf O O Hf Hf Hf O O Hf Hf O O O Hf Hf O O O O O O O Hf O Hf Hf Hf O O O O O O O Hf O O Hf O O Hf O Hf O O O Hf Hf O Hf O O O O O O O O Hf Hf O O Na O O Ti O Ti O O Ti Na Na O O Ti Na O O", "tags": "100111011010110110000010100110101110001000001010011100100010110000110111221221111112122221112211212222122111121212221111221121111111212112222121111111111111111111", "positions_angstrom": [[0.811, 6.993, 13.653], [8.244, 7.063, 5.42], [1.873, 1.411, 7.239], [1.414, 3.032, 15.393], [9.9, 7.126, 16.363], [0.495, 8.424, 11.492], [1.326, 9.439, 7.508], [7.697, 6.52, 11.266], [10.5, 2.983, 9.755], [7.905, 9.722, 8.715], [3.039, 8.802, 12.234], [9.821, 8.393, 6.698], [7.678, 6.045, 9.692], [1.502, 2.303, 13.927], [4.308, 3.884, 6.628], [1.346, 0.377, 12.034], [2.755, 5.677, 10.055], [9.495, 9.501, 9.045], [7.973, 9.884, 5.504], [5.726, 4.216, 5.905], [7.394, 2.097, 5.772], [3.8, 10.243, 7.733], [8.719, 2.521, 13.419], [7.485, 3.846, 7.821], [6.608, 5.473, 11.883], [7.238, 3.66, 6.208], [0.405, 1.994, 6.988], [1.646, 3.307, 9.871], [5.515, 3.78, 13.406], [1.698, 5.361, 7.975], [6.951, 9.689, 11.5], [2.68, 9.256, 8.356], [4.541, 3.875, 10.859], [4.173, 9.636, 13.112], [9.695, 2.182, 10.951], [7.784, 0.582, 7.834], [1.443, 4.853, 6.444], [3.001, 4.612, 5.934], [0.481, 2.132, 16.367], [8.394, 4.509, 5.43], [8.338, 4.94, 8.679], [3.43, 1.327, 7.628], [1.965, 6.646, 8.914], [0.536, 7.417, 8.971], [10.177, 7.658, 12.701], [4.382, 4.26, 8.232], [9.521, 4.292, 9.597], [0.031, 8.687, 8.1], [7.431, 8.528, 7.676], [2.281, 9.62, 9.889], [5.541, 9.829, 12.257], [9.546, 8.694, 13.783], [0.649, 3.451, 6.351], [0.347, 5.81, 5.641], [6.838, 9.973, 9.886], [4.195, 2.248, 6.541], [9.213, 5.822, 5.956], [9.158, 5.789, 7.583], [5.887, 3.97, 11.828], [9.852, 1.128, 6.108], [4.423, 8.834, 14.478], [1.937, 0.795, 13.501], [8.248, 0.815, 6.28], [3.086, 7.684, 8.295], [8.273, 8.459, 6.261], [10.147, 2.132, 8.383], [1.757, 9.442, 11.397], [3.341, 3.911, 9.625], [3.798, 1.894, 9.1], [8.39, 2.01, 11.973], [9.158, 6.495, 12.052], [7.324, 8.096, 11.504], [9.161, 0.945, 21.305], [5.238, 9.781, 22.005], [9.279, 1.954, 18.496], [3.964, 2.639, 23.203], [5.437, 6.102, 21.693], [2.168, 7.448, 16.08], [9.568, 7.798, 20.755], [2.287, 4.166, 19.568], [4.022, 3.221, 18.737], [0.818, 7.421, 18.568], [7.366, 5.493, 15.091], [2.857, 7.664, 22.949], [5.964, 8.814, 16.618], [1.069, 4.315, 21.51], [5.331, 2.569, 21.663], [7.791, 0.902, 22.841], [0.4, 6.311, 21.493], [2.901, 3.044, 16.036], [9.392, 4.711, 16.927], [7.5, 0.977, 18.775], [2.617, 4.318, 22.812], [3.418, 9.619, 23.398], [9.038, 3.819, 20.955], [7.101, 7.035, 20.597], [10.499, 2.513, 21.77], [0.697, 1.092, 18.076], [6.037, 8.05, 22.494], [6.886, 5.889, 23.19], [3.824, 4.222, 21.167], [6.352, 4.287, 21.286], [2.765, 0.924, 17.787], [8.751, 9.423, 22.803], [1.163, 8.26, 22.04], [0.847, 5.779, 17.06], [7.521, 5.232, 18.376], [6.26, 7.834, 18.82], [8.941, 3.894, 18.87], [8.012, 7.524, 22.364], [5.426, 9.372, 19.98], [9.16, 2.572, 23.322], [6.891, 2.928, 19.084], [1.486, 2.648, 23.375], [1.588, 6.073, 23.254], [1.141, 0.656, 21.834], [5.456, 0.77, 18.067], [9.659, 8.567, 18.235], [7.013, 2.843, 11.32], [2.675, 5.535, 18.032], [10.249, 9.752, 21.241], [3.891, 7.692, 21.291], [1.418, 10.201, 14.566], [3.81, 10.32, 19.164], [6.175, 10.459, 23.58], [5.581, 4.591, 18.401], [10.447, 10.144, 19.32], [1.216, 2.365, 19.659], [5.622, 6.32, 17.119], [2.773, 7.416, 19.284], [4.264, 7.577, 16.044], [0.993, 4.58, 15.373], [7.923, 4.215, 22.688], [4.065, 8.452, 18.061], [6.454, 0.84, 21.276], [2.17, 6.036, 20.537], [7.883, 9.544, 19.102], [6.685, 2.654, 23.171], [9.316, 5.948, 22.7], [3.841, 0.842, 21.327], [4.042, 5.93, 23.212], [0.581, 8.506, 15.196], [2.717, 1.038, 22.973], [2.341, 9.314, 19.815], [4.408, 5.995, 14.74], [2.836, 6.309, 12.755], [7.95, 0.38, 11.977], [7.974, 7.557, 17.745], [4.138, 2.204, 16.958], [5.445, 3.69, 16.535], [6.037, 0.07, 16.381], [10.423, 9.775, 16.818], [0.342, 4.773, 18.901], [8.15, 6.023, 16.683], [6.09, 1.969, 9.251], [9.448, 4.61, 13.902], [4.832, 1.168, 15.618], [3.55, 0.62, 13.336], [5.666, 4.752, 14.961], [9.291, 1.048, 15.047], [7.657, 0.728, 16.748], [4.956, 6.2, 19.552]]}, "structure_after_r2SCAN": {"cell_angstrom": [10.5, 10.5, 29.0], "elements": "O O O Si O O O Si Si Si O O O O Si O O O O O O O O O O Si Si O O O Si Si O Si O O Si O O O Si Si Si O Si O O Si O O O O O O O O Si O Si O O Si Si O Si O Si Si O Si O O O Hf O O Hf O O Hf O O O Hf O O Hf Hf Hf O O Hf Hf O O O Hf Hf O O O O O O O Hf O Hf Hf Hf O O O O O O O Hf O O Hf O O Hf O Hf O O O Hf Hf O Hf O O O O O O O O Hf Hf O O Na O O Ti O Ti O O Ti Na Na O O Ti Na O O", "tags": "100111011010110110000010100110101110001000001010011100100010110000110111221221111112122221112211212222122111121212221111221121111111212112222121111111111111111111", "positions_angstrom": [[0.74, 6.707, 13.551], [8.244, 7.063, 5.42], [1.873, 1.411, 7.239], [1.235, 2.753, 15.237], [9.78, 6.826, 16.166], [0.581, 8.132, 11.395], [1.326, 9.439, 7.508], [7.62, 6.446, 11.229], [10.494, 2.975, 9.752], [7.905, 9.722, 8.715], [3.06, 8.635, 12.22], [9.821, 8.393, 6.698], [7.607, 6.016, 9.65], [1.317, 2.053, 13.767], [4.308, 3.884, 6.628], [1.183, 0.101, 12.001], [2.725, 5.682, 10.064], [9.495, 9.501, 9.045], [7.973, 9.884, 5.504], [5.726, 4.216, 5.905], [7.394, 2.097, 5.772], [3.8, 10.243, 7.733], [8.658, 2.464, 13.372], [7.485, 3.846, 7.821], [6.548, 5.381, 11.838], [7.238, 3.66, 6.208], [0.405, 1.994, 6.988], [1.645, 3.289, 9.856], [5.47, 3.591, 13.33], [1.698, 5.361, 7.975], [6.945, 9.629, 11.476], [2.68, 9.256, 8.356], [4.503, 3.815, 10.838], [4.158, 9.568, 13.041], [9.684, 2.151, 10.926], [7.784, 0.582, 7.834], [1.443, 4.853, 6.444], [3.001, 4.612, 5.934], [0.29, 1.837, 16.179], [8.394, 4.509, 5.43], [8.338, 4.94, 8.679], [3.43, 1.327, 7.628], [1.965, 6.646, 8.914], [0.536, 7.417, 8.971], [10.179, 7.445, 12.585], [4.382, 4.26, 8.232], [9.518, 4.29, 9.598], [0.031, 8.687, 8.1], [7.431, 8.528, 7.676], [2.314, 9.58, 9.899], [5.531, 9.786, 12.213], [9.578, 8.544, 13.614], [0.649, 3.451, 6.351], [0.347, 5.81, 5.641], [6.829, 9.95, 9.874], [4.195, 2.248, 6.541], [9.213, 5.822, 5.956], [9.158, 5.789, 7.583], [5.859, 3.869, 11.784], [9.852, 1.128, 6.108], [4.532, 8.878, 14.469], [1.836, 0.565, 13.416], [8.248, 0.815, 6.28], [3.086, 7.684, 8.295], [8.273, 8.459, 6.261], [10.147, 2.132, 8.383], [1.76, 9.235, 11.366], [3.345, 3.831, 9.599], [3.798, 1.894, 9.1], [8.368, 1.956, 11.923], [9.094, 6.354, 11.954], [7.28, 8.028, 11.476], [8.988, 0.558, 21.067], [5.065, 9.395, 21.768], [9.062, 1.538, 18.184], [3.791, 2.252, 22.966], [5.264, 5.716, 21.455], [2.124, 7.207, 15.906], [9.399, 7.425, 20.489], [2.114, 3.774, 19.356], [3.866, 2.813, 18.546], [0.687, 7.059, 18.356], [7.249, 5.24, 14.902], [2.684, 7.278, 22.712], [5.903, 8.401, 16.524], [0.896, 3.928, 21.273], [5.158, 2.182, 21.425], [7.618, 0.516, 22.604], [0.226, 5.925, 21.255], [2.708, 2.731, 15.892], [9.264, 4.358, 16.712], [7.264, 0.58, 18.379], [2.444, 3.931, 22.575], [3.245, 9.233, 23.161], [8.855, 3.42, 20.704], [6.933, 6.652, 20.366], [10.326, 2.126, 21.532], [0.52, 0.704, 17.825], [5.863, 7.664, 22.257], [6.713, 5.503, 22.953], [3.65, 3.836, 20.93], [6.178, 3.901, 21.048], [2.574, 0.552, 17.556], [8.578, 9.037, 22.566], [0.99, 7.873, 21.803], [0.674, 5.438, 16.91], [7.346, 4.78, 18.12], [6.097, 7.52, 18.61], [8.775, 3.468, 18.628], [7.839, 7.137, 22.127], [5.283, 9.029, 19.749], [8.987, 2.185, 23.085], [6.686, 2.499, 18.833], [1.313, 2.261, 23.138], [1.414, 5.687, 23.016], [0.968, 0.27, 21.597], [5.245, 0.332, 17.706], [9.514, 8.189, 18.038], [6.996, 2.767, 11.24], [2.503, 5.137, 17.832], [10.075, 9.366, 21.004], [3.718, 7.306, 21.054], [1.474, 9.944, 14.52], [3.647, 9.972, 18.924], [6.002, 10.072, 23.343], [5.404, 4.188, 18.186], [10.299, 9.766, 19.102], [0.989, 1.995, 19.429], [5.412, 5.886, 16.809], [2.654, 7.035, 19.076], [4.18, 7.296, 15.836], [0.854, 4.306, 15.196], [7.75, 3.829, 22.451], [3.943, 8.08, 17.857], [6.281, 0.454, 21.039], [2.005, 5.657, 20.318], [7.728, 9.198, 18.817], [6.512, 2.268, 22.934], [9.143, 5.562, 22.463], [3.668, 0.456, 21.09], [3.869, 5.544, 22.974], [0.544, 8.248, 15.076], [2.543, 0.652, 22.736], [2.209, 8.934, 19.572], [4.329, 5.867, 14.414], [2.774, 6.061, 12.489], [7.955, 0.311, 11.962], [7.854, 7.108, 17.649], [3.981, 1.835, 16.722], [5.264, 3.345, 16.327], [5.799, -0.379, 15.959], [10.282, 9.453, 16.634], [0.154, 4.415, 18.708], [8.025, 5.665, 16.507], [6.108, 1.924, 9.211], [9.429, 4.522, 13.782], [4.661, 0.91, 15.344], [3.443, 0.515, 13.137], [5.521, 4.584, 14.878], [9.105, 0.778, 14.8], [7.403, 0.307, 16.341], [4.801, 5.843, 19.294]]}, "run_times": ["melt and quench of 2 cells with the learned potential PET-MAD, 64 runs (162 atoms): 1,758 to 5,861 s each on 4 vCPUs (AMD EPYC, Intel Xeon).", "r²SCAN relaxation, 127 runs (162 atoms): 90 to 885 s each on 16 vCPUs (AMD EPYC, Intel Xeon).", "HSE06 single point, 4 runs (162 atoms): 445 to 780 s each on 16 vCPUs (AMD EPYC, Intel Xeon)."]}